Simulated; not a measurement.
{"formula": "Dy3SbO3", "space_group": "C2/m", "property": "band gap", "method": {"name": "HSE06, without phonons or spin–orbit coupling, but for the values that name the coupling", "program": "our DFT code", "known_error": "In our tests on six semiconductors with 4f electrons in the core, HSE06's gap was narrower than the measured one, mostly an edge of absorption, by 0.35 eV on average and by up to 0.6."}, "notes": ["HSE06's band edges were sought on its k-mesh, at points where the ground state's bands lie at or near their edges, and where its own levels pointed to a narrower gap. So a place that symmetry doesn't fix is usually taken from those bands, and is only rough.", "Real 4f levels can lie within the gap, and absorb light below it.", "Coordinates of k are in the reciprocal axes of the conventional cell.", "The remaining notes are on the crystal's structure and ground state.", "Dy is calculated as trivalent, with its 4f electrons held in the core, so their moment and levels are left out. Its PAW file is pslibrary's, regenerated with an added f projector that was set by agreement with VASP.", "The ground state's values with spin–orbit coupling are our DFT code's without it, plus the changes that VASP finds in r²SCAN, since our DFT code can't add it with our PAW files that hold 4f electrons in the core."], "values": {"band_gap_eV": 0.93, "gap_type": "indirect", "valence_top_at": "zone-boundary point k = (0, 0, 0.5)", "conduction_bottom_at": "zone-boundary point k = (0.5, 0.5, −0.5)", "least_direct_gap_eV": 1.45, "least_direct_gap_at": "near k = (0.87, 0, −0.83)", "band_gap_with_spin_orbit_eV": 0.91, "least_direct_gap_with_spin_orbit_eV": 1.44}, "structure": {"cell": {"a": 13.045, "b": 3.853, "c": 11.672, "beta": 118.55}, "sites": [["Dy", "4i", 0.1203, 0, 0.4414], ["Dy", "4i", 0.129, 0, 0.9001], ["Dy", "4i", 0.3442, 0, 0.7934], ["Sb", "4i", 0.3802, 0, 0.3189], ["O", "4i", 0.063, 0, 0.195], ["O", "4i", 0.3106, 0, 0.5908], ["O", "4i", 0.3376, 0, 0.9865]], "relaxed_in": "r²SCAN", "starting_structure": "a calculated one from the Materials Project"}, "ground_state": {"method": "r²SCAN", "program": "our DFT code", "energy_above_hull_meV_per_atom": 34, "band_gap_eV": 0.68, "band_gap_with_spin_orbit_eV": 0.66, "magnetic_order_without_4f_moments": "none"}, "notes_on_the_results": {"notes": ["The gap with spin–orbit coupling is HSE06's, less the 0.02 eV that the coupling takes from the gap in VASP's r²SCAN on this structure. That is only an estimate. The least direct gap with it is estimated in the same way. The coupling can't be added in our DFT code, since our PAW files with 4f electrons in the core are only scalar-relativistic."]}, "run_times": {"this_property": ["Our DFT code, HSE06 single point with band energies (14 atoms, 81 k-points, bands at 8 k-points): 7.6 min on 16 vCPUs (AMD EPYC)."]}}